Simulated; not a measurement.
{"formula": "ZnSc2S4", "space_group": "Fd-3m", "property": "quasiparticle band gap", "method": {"name": "G₀W₀ from r²SCAN, without phonons or spin–orbit coupling, but for the values that name the coupling", "program": "dft", "known_error": "In our tests on 44 semiconductors without heavy atoms, none an oxide, G₀W₀ from r²SCAN missed the measured band gap by 0.15 eV on average, and was more often too wide."}, "notes": ["For the gap with spin–orbit coupling, each band edge is moved as the coupling moves it in r²SCAN.", "Excitons absorb light below this gap: by some tens of meV in a covalent semiconductor, by up to several tenths of an eV in an oxide, and by 1 to 4 eV where molecular ions or separate groups, such as NO₂⁻ or VO₄³⁻, hold them.", "The DFT code gives the quasiparticle levels, and our own scripts extrapolate them in plane waves and k-points and interpolate them onto a denser mesh of k-points."], "caution": "Some of these results are doubtful; see the notes after them.", "structure": {"origin_choice": 2, "cell": {"a": 10.491}, "sites": [["Zn", "8a", 0.125, 0.125, 0.125], ["Sc", "16d", 0.5, 0.5, 0.5], ["S", "32e", 0.2545, 0.2545, 0.2545]], "relaxed_in": "r²SCAN", "starting_structure": "a calculated one from the Materials Project"}, "values": {"band_gap_eV": 2.07, "gap_type": "direct", "valence_top_at": "Γ", "conduction_bottom_at": "Γ", "least_direct_gap_eV": 2.07, "numerical_error_eV": 0.05, "quasiparticle_weight_at_valence_top": 0.77, "quasiparticle_weight_at_conduction_bottom": 0.78, "gap_between_the_same_states_in_r²SCAN_eV": 0.93, "gap_between_the_same_states_with_bare_exchange_eV": 8.5, "band_gap_with_spin_orbit_eV": 2.04, "least_direct_gap_with_spin_orbit_eV": 2.04}, "measured": ["The measured band gap is 2.07 eV, at room temperature, by diffuse reflectance and photoluminescence, on a polycrystal, taken here to be of the form with space group Fd-3m (Hanzawa et al., 2026).", "A measured gap includes the effects of vibrations and of spin–orbit coupling, which usually narrow it, and an optical one is lower again by the exciton's binding. Where the gap is indirect, a value that isn't said to be direct or indirect may be the lowest direct gap.", "Measured: band gap 2.1 eV (spinel).", "Measured: optical gap 2.1 eV (at 300 K, by optical measurement).", "Measured: optical gap 2.1 eV (spinel, optical absorption)."], "ground_state": {"method": "r²SCAN", "program": "dft", "energy_above_hull_meV_per_atom": 3, "band_gap_eV": 0.93, "magnetic_order": "none"}, "notes_on_the_results": {"notes": ["On 64 k-points, with the screening and the empty bands cut off at 100 eV, G₀W₀'s gap is an unconverged 1.98 eV. Extrapolating the mesh, from 16 and 64 points, changes that by +0.01 eV. Extrapolating the basis, by runs with harder PAW files and cutoffs of up to 260 eV on a coarser mesh, and by a remainder that is fitted to higher cutoffs in small cells, changes it by +0.08 eV. The numerical error is about ±0.05 eV, mostly from the basis.", "G₀W₀ more than doubles r²SCAN's gap, so it depends more than usual on that start. In our tests on 14 such crystals, a start from HSE06 gave 0.1 to 1.3 eV more, with a median of 0.45.", "The remaining notes are on the crystal's structure and ground state.", "Learned potentials relaxed some other structures of this formula and put them higher, and DFT didn't calculate them, so one may still be lower."]}, "run_times": {"this_property": ["G₀W₀@r²SCAN quasiparticle energies with their ground state, 4 runs (14 atoms): from 14 s (4 k-points, 771 bands, 105 eV screening cutoff) to 29 s (4 k-points, 1,455 bands, 165 eV screening cutoff) on 4 vCPUs (AMD EPYC), summing to 83 s.", "G₀W₀@r²SCAN quasiparticle energies with their ground state, 2 runs (14 atoms): 27 s (4×4×4 k-mesh, 713 bands, 100 eV screening cutoff) and 41 s (4 k-points, 2,814 bands, 260 eV screening cutoff) on 16 vCPUs (AMD EPYC).", "r²SCAN single point with band energies (14 atoms, 5×5×5 k-mesh, bands at 3 k-points): 6 s on 4 vCPUs (Intel Xeon 6975P-C).", "r²SCAN+SOC single point with band energies (14 atoms, 4×4×4 k-mesh, with a search for the band edges over many further k-points): 8 s on 16 vCPUs (AMD EPYC).", "Together these used 26 vCPU-minutes."]}}